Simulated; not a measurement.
{"formula": "YAgW2O8", "space_group": "C2/m", "property": "band gap", "method": {"name": "HSE06, without phonons or spin–orbit coupling, but for the values that name the coupling", "program": "dft"}, "notes": ["HSE06's band edges were sought on its k-mesh, at points where the ground state's bands lie at or near their edges, and where its own levels pointed to a narrower gap. So a place that symmetry doesn't fix is usually taken from those bands, and is only rough.", "The change that spin–orbit coupling makes to the gap is from HSE06 made self-consistent with it.", "Coordinates of k are in the reciprocal axes of the conventional cell."], "caution": "The crystal's structure or ground state is in some doubt; see the notes after the results.", "structure": {"cell": {"a": 9.884, "b": 10.733, "c": 7.217, "beta": 127.24}, "sites": [["Ag", "4i", 0.1841, 0, 0.5166], ["Y", "4g", 0, 0.1941, 0], ["W", "4h", 0, 0.3334, 0.5], ["W", "4i", 0.2933, 0, 0.0301], ["O", "4i", 0.0596, 0, 0.8672], ["O", "4i", 0.4782, 0, 0.662], ["O", "8j", 0.0485, 0.2337, 0.3524], ["O", "8j", 0.1713, 0.3705, 0.0891], ["O", "8j", 0.2254, 0.3754, 0.7538]], "relaxed_in": "r²SCAN", "starting_structure": "a calculated one from the Materials Cloud three-dimensional crystals database, as copied in the data set Massive Atomic Diversity"}, "values": {"band_gap_eV": 4.52, "gap_type": "indirect, but nearly direct", "valence_top_at": "Γ", "conduction_bottom_at": "near k = (0, 0.44, 0)", "least_direct_gap_eV": 4.53, "least_direct_gap_at": "near k = (0, 0.4, 0)", "band_gap_with_spin_orbit_eV": 4.44, "least_direct_gap_with_spin_orbit_eV": 4.46}, "ground_state": {"method": "r²SCAN", "program": "dft", "energy_above_hull_meV_per_atom": 0, "band_gap_eV": 3.33, "band_gap_with_spin_orbit_eV": 3.23, "magnetic_order": "none"}, "notes_on_the_results": {"notes": ["At their nearest, the two edges' k-points lie 0.26 Å⁻¹ apart.", "The remaining notes are on the crystal's structure and ground state.", "Learned potentials relaxed some other structures of this formula and put them higher, and DFT didn't calculate them, so one may still be lower."], "on_the_method": {"known_error": "In our tests on 35 oxides of early transition metals to which it gave over 4 eV, HSE06's gap was always wider than the measured one, mostly an edge of absorption, by 1.0 eV on average."}}, "run_times": {"this_property": ["HSE06 single point with band energies, 2 runs (24 atoms): 25 s (16 k-points, bands at 3 k-points) and 39 s (3×3×3 k-mesh, bands at 7 k-points) on 16 vCPUs (AMD EPYC).", "HSE06+SOC single point with band energies (24 atoms, 16 k-points, bands at 3 k-points): 2.0 min on 32 vCPUs (AMD EPYC).", "Together these used 81 vCPU-minutes."]}}